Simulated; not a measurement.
{"formula": "Mg2Ni3Ir", "space_group": "R-3m", "property": "electric field gradients and quadrupole couplings", "method": {"name": "r²SCAN", "program": "our DFT code", "known_error": "These runs use our DFT code's usual PAW data, as the ground state did."}, "notes": ["The gradients are for atoms at rest. Vzz is the tensor's principal value of largest size. A coupling is the size of eQVzz/h, for the isotope's tabulated quadrupole moment Q (Stone, IAEA, INDC(NDS)-0833, 2021).", "Spin–orbit coupling is left out, which can move the gradients at and beside Ir. In our tests it moved some heavy elements' by next to nothing, and Bi's in Bi₂Se₃ by over half.", "The gradients are those of the magnetic state, whose order, uneven filling of the orbitals or slight distortion can give a site a gradient or an asymmetry that the structure's symmetry forbids. Where it makes a site's atoms differ, the largest is given. An NQR line leaves out the hyperfine field of that order, which would split it."], "caution": "Some of these results are doubtful; see the notes after them.", "values": {"sites": {"Mg": {"Vzz_1e21_V_per_m2": 0.79, "asymmetry": 0.0, "isotope": "25Mg", "quadrupole_coupling_size_MHz": 3.82, "highest_NQR_line_MHz": 1.15}, "Ni": {"Vzz_1e21_V_per_m2": 1.5, "asymmetry": 0.91, "isotope": "61Ni", "quadrupole_coupling_size_MHz": 5.89, "highest_NQR_line_MHz": 3.33}, "Ir": {"Vzz_1e21_V_per_m2": -17.8, "asymmetry": 0.0, "Vzz_axis": "along c", "isotope": "191Ir", "quadrupole_coupling_size_MHz": 351, "highest_NQR_line_MHz": 175}}}, "structure": {"cell": {"a": 4.786, "c": 12.346}, "sites": [["Mg", "6c", 0, 0, 0.3758], ["Ni", "9d", 0.5, 0, 0.5], ["Ir", "3a", 0, 0, 0]], "relaxed_in": "r²SCAN", "starting_structure": "a calculated one from the Alexandria database"}, "ground_state": {"method": "r²SCAN", "program": "our DFT code", "energy_above_hull_meV_per_atom": 32, "magnetic_order": "ferromagnetic", "kind_of_order_is_decided_in_this_method": false}, "notes_on_the_results": {"notes": ["By Löwdin's projections in our DFT code, Ir's d orbitals hold 8.46 electrons, and dxy + dx²−y² − (dxz + dyz)/2 − dz² is +0.32, with z along the axis of Vzz. These counts move charge from anions to cations, so they compare only between sites with like neighbours, and to about 0.03 electron. A positive imbalance makes Vzz more positive, but uneven p orbitals, which aren't counted, often outweigh it.", "The gradient at Ir is less sure than the known error says.", "The gradient at Ni is less sure than the known error says. In our repeats of gradients over 0.3 × 10²¹ V/m² that passed our other checks, our DFT code's and VASP's sizes differed by over a quarter at 17 of 48 sites of Ni, against 4% of the sites of most other elements.", "At Mg and Ni, a coarser mesh of k-points may change the gradient by up to a quarter, or by 0.04 × 10²¹ V/m² where it is small.", "Where the asymmetry is near 1, Vzz's sign and axis say little.", "The remaining notes are on the crystal's structure and ground state.", "The crystal lies 32 meV per atom above another structure of this formula, one built by analogy with a form of Mg₂IrAl₃, in space group P6_3/mmc.", "The magnetic order is undecided, since the lowest states are too close to rank with confidence. DFT often gives a metal weak moments that the real one lacks, so this one's may not be real."]}, "run_times": {"this_property": ["Our DFT code, r²SCAN single point with electric field gradients (6 atoms, 17×17×17 k-mesh, spin-polarised): 45 s on 16 vCPUs (Intel Xeon).", "Our DFT code, r²SCAN single point with electric field gradients on a coarser k-mesh as a check (6 atoms, 13×13×13 k-mesh, spin-polarised): 76 s on 4 vCPUs (Intel Xeon).", "Our DFT code, r²SCAN single point (6 atoms, 11×11×11 k-mesh, spin-polarised): 94 s on 4 vCPUs (AMD EPYC).", "Together these used 23 vCPU-minutes."]}}